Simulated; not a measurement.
{"formula": "Ba2LaBiO6", "space_group": "C2/m", "property": "quasiparticle band gap", "method": {"name": "G₀W₀ from r²SCAN, without phonons or spin–orbit coupling, but for the values that name the coupling", "program": "dft", "known_error": "In our tests on nine simple compounds of Tl, Pb or Bi, G₀W₀ from r²SCAN was 0.3 eV too wide on average with spin–orbit coupling."}, "notes": ["For the gap with spin–orbit coupling, each band edge is moved as the coupling moves it in r²SCAN.", "Excitons absorb light below this gap: by some tens of meV in a covalent semiconductor, by up to several tenths of an eV in an oxide, and by 1 to 4 eV where molecular ions or separate groups, such as NO₂⁻ or VO₄³⁻, hold them.", "The DFT code gives the quasiparticle levels, and our own scripts extrapolate them in plane waves and k-points and interpolate them onto a denser mesh of k-points.", "Coordinates of k are in the reciprocal axes of the conventional cell."], "structure": {"cell": {"a": 10.715, "b": 6.205, "c": 6.27, "beta": 125.11}, "sites": [["Ba", "4i", 0.2475, 0, 0.739], ["La", "2a", 0, 0, 0], ["Bi", "2d", 0, 0.5, 0.5], ["O", "4i", 0.266, 0, 0.1887], ["O", "8j", 0.043, 0.2613, 0.3099]], "relaxed_in": "r²SCAN", "starting_structure": "a calculated one from the Materials Project"}, "values": {"band_gap_eV": 3.9, "gap_type": "indirect", "valence_top_at": "zone-boundary point k = (0.5, 0.5, 0)", "conduction_bottom_at": "zone-boundary point k = (1, 0, 0)", "least_direct_gap_eV": 4.1, "least_direct_gap_at": "zone-boundary point k = (1, 0, 0)", "numerical_error_eV": 0.09, "quasiparticle_weight_at_valence_top": 0.75, "quasiparticle_weight_at_conduction_bottom": 0.8, "gap_between_the_same_states_in_r²SCAN_eV": 2.62, "gap_between_the_same_states_with_bare_exchange_eV": 10.5, "band_gap_with_spin_orbit_eV": 3.87, "least_direct_gap_with_spin_orbit_eV": 4.14}, "measured": ["Measured: band gap 1.6 eV (optical absorption).", "Measured: optical gap 1.77 eV (monoclinic double perovskite, powder, diffuse reflectance)."], "ground_state": {"method": "r²SCAN", "program": "dft", "energy_above_hull_meV_per_atom": 0, "band_gap_eV": 2.62, "band_gap_with_spin_orbit_eV": 2.59, "magnetic_order": "none"}, "notes_on_the_results": {"notes": ["On 32 k-points, with the screening and the empty bands cut off at 100 eV, G₀W₀'s gap is an unconverged 3.81 eV. Extrapolating the mesh, from 16 and 32 points, changes that by −0.02 eV. Extrapolating the basis, by runs with harder PAW files and cutoffs of up to 260 eV on a coarser mesh, and by a remainder that is fitted to higher cutoffs in small cells, changes it by +0.11 eV. The numerical error is about ±0.09 eV, mostly from carrying the basis's effect from the coarser mesh to the edge states."]}, "run_times": {"this_property": ["G₀W₀@r²SCAN quasiparticle energies with their ground state, 5 runs (10 atoms): from 10 s (4 k-points, 428 bands, 100 eV screening cutoff) to 41 s (32 k-points, 428 bands, 100 eV screening cutoff) on 4 vCPUs (AMD EPYC), summing to 1.9 min.", "G₀W₀@r²SCAN quasiparticle energies with their ground state (10 atoms, 4 k-points, 1,668 bands, 260 eV screening cutoff): 22 s on 16 vCPUs (AMD EPYC).", "r²SCAN single point with band energies (10 atoms, 60 k-points, bands at 7 k-points): 7 s on 4 vCPUs (Intel Xeon Platinum 8488C).", "r²SCAN+SOC single point with band energies (10 atoms, 60 k-points, with a search for the band edges over many further k-points): 16 s on 16 vCPUs (AMD EPYC).", "Together these used 18 vCPU-minutes."]}}